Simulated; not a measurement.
{"formula": "Mg3MnCo2", "space_group": "Fd-3m", "property": "a calculation that gave no result", "of": {"calculation": "magnetocrystalline anisotropy", "settings": {"functional": "r2SCAN", "self-consistent": false}}, "method": {"name": "magnetocrystalline anisotropy, for the crystal as relaxed in r²SCAN", "program": "dft"}, "notes": ["The remaining notes are on the crystal's structure and ground state.", "r²SCAN puts the magnetic metals Cr, Fe and Co too low in energy beside many of their compounds, so one that has been made can seem unstable, most of all where that element is among its competing phases.", "A non-collinear magnetic order, of which none was calculated, may be lower.", "r²SCAN can give a metal moments that are too large, or that the real one lacks, and can choose the wrong order."], "caution": "The crystal's structure or ground state is in some doubt; see the notes after the results.", "structure": {"origin_choice": 2, "cell": {"a": 11.522}, "sites": [["Mg", "48f", 0.4266, 0.125, 0.125], ["Mn", "16c", 0, 0, 0], ["Co", "32e", 0.2016, 0.2016, 0.2016]], "relaxed_in": "r²SCAN", "starting_structure": "a guess, made by putting other elements into another crystal's structure, and relaxing or resizing it with learned potentials"}, "ground_state": {"method": "r²SCAN", "program": "dft", "energy_above_hull_meV_per_atom": 102, "magnetic_order": "antiferromagnetic", "kind_of_order_is_decided_in_this_method": false}, "notes_on_the_results": {"notes": ["The anisotropy is not settled, since the spins' response to spin–orbit coupling comes out unstable. An unstable response may be the method's fault, or the calculated collinear order may be no minimum.", "The remaining notes are on the crystal's structure and ground state.", "The magnetic order is undecided, since the lowest states are too close to rank with confidence.", "In its magnetic order, a distortion shifts atoms by up to 0.09 Å, which is averaged out in the structure that is given."]}, "run_times": {"this_calculation": ["r²SCAN single point with force-theorem magnetic anisotropy, stopped by an error, 3 runs (24 atoms, 5×5×5 k-mesh, spin-polarised): 6.0 to 7.7 min each on 16 vCPUs, summing to 20 min."]}}